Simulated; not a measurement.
{"material": "amorphous SiO₂/largely crystalline HfO₂ with an oxide layer of 50% Ac and 50% Hg", "family": "dipole layers between amorphous silica and largely crystalline hafnia", "design": {"dopant": "Hg", "codopant": "Ac", "share": 50}, "added_cations_1e14_per_cm2": {"Ac": 3.63, "Hg": 3.63}, "method": "Learned potentials made this structure. NEP89 quenched the two films, and PET-MAD relaxed them, and then, with every mass set to 25 u, melted the middle of the stack at 5000 K, held it at 3200 K for 4.5 ps, cooled it to 1400 K in 9 ps and then to 100 K, and relaxed it. r²SCAN at 500 eV (PAW, Γ point, dipole correction) then relaxed it for up to 12 steps, towards 0.12 eV/Å. Atoms tagged 0 stayed where the potentials put them, and those tagged 2 moved as one body. The undoped stacks' and crystalline oxides' values were calculated beforehand in the DFT code, with the same PAW files. A threshold shift is the vacuum step of a blank, which is the same stack with a layer of HfO₂, less this stack's.", "check_against_measurements": "This method missed its check: for six elements, differences between mean shifts were 0.32 V off, where 0.25 was allowed and predicting no change gives 0.44. That supports a large change's direction, and not its size. The other quantities are unchecked. No measured shift was compared for Ac. No measured shift was compared for Hg.", "limits": "There is no silicon channel, gate metal or fixed charge, and the layer was put at the interface by hand. The potentials have no explicit long-range electrostatics. PET-MAD's energies favour large dipoles more than r²SCAN's do, so it probably exaggerates differences between layers. The slab's free faces can set its gap. The melt's height is fixed by an assumed volume for each oxide, which the added thickness mostly repeats.", "note": "This is one small glass. Its step scatters from glass to glass by 0.6 to 1.2 V, depending on the layer, so only the mean of many is a prediction. A state's shares are as the DFT code divides it among the atoms, and another division would give other shares.", "zero_of_the_shifts": "The blank only adds HfO₂ to HfO₂, which should shift nothing, yet its vacuum step lies 0.26 ± 0.05 V from that of the stack with no layer, for an unknown cause. So the zero of these shifts is unsure by about that much, and those from the blank were mostly more negative than the measured ones.", "r2SCAN": {"vacuum_step_hafnia_less_silica_eV": 0.157, "slab_gap_eV": 0.294, "highest_filled_state_shares": {"O": 0.95, "Si": 0.0, "Hf": 0.04, "Hg": 0.0, "Ac": 0.0}, "lowest_empty_state_shares": {"O": 0.95, "Si": 0.01, "Hf": 0.03, "Hg": 0.0, "Ac": 0.01}, "threshold_shift_V": -1.682, "largest_force_left_eV_per_angstrom": 0.629, "dopants": {"Ac": {"effective_coordination_number": 6.24, "oxygen_bond_angstrom": 2.549, "share_of_its_oxygens_on_Si": 0.26, "share_of_its_oxygens_on_Hf": 0.74}, "Hg": {"effective_coordination_number": 1.68, "oxygen_bond_angstrom": 2.104, "share_of_its_oxygens_on_Si": 0.25, "share_of_its_oxygens_on_Hf": 0.25}}, "Si_O_Si_bridges": 44, "oxygens_on_one_Si": 8, "O_O_bonds": 0}, "structure_from_the_learned_potentials": {"cell_angstrom": [10.5, 10.5, 29.0], "elements": "O Si Si O O O Si O O O O Si O Si Si O Si Si O O O Si Si O O O O O O O O O Si O O O Si Si O O O Si O O O O Si O Si O Si O O O O Si O O Si Si O O Si Si O O Si O Si O O O Hf O O Hf O O Hf O O O Hf Hf Hf O O Hf O O Hf O O Hf O O O Hf O O O O O O Hf Hf O O O O O O O O O O O Hf Hf O O O O O O Hf Hf O O Hf O O Hf Hf Hf O O O O Hf O Hf Hf Hf O O O Hg O O O Hg O Hg Ac O Hg Ac O O Ac Ac", "tags": "110111100111101011111011101101111001010000000011000001100111110010010000122122112221122122111222111111122111211212221221112122122211222221111221111111111111111111", "positions_angstrom": [[1.787, 2.973, 9.466], [2.312, 8.237, 9.916], [0.545, 3.571, 8.619], [3.847, 1.252, 9.524], [10.039, 4.138, 9.82], [1.913, 1.26, 11.402], [8.21, 1.424, 12.484], [4.433, 6.752, 5.032], [5.133, 9.379, 5.528], [7.492, 8.027, 11.032], [4.853, 5.451, 9.286], [8.731, 7.006, 10.936], [6.158, 4.368, 12.924], [8.955, 9.348, 6.669], [10.328, 1.226, 14.902], [5.259, 4.156, 5.088], [0.872, 8.175, 12.379], [2.261, 1.466, 9.844], [0.983, 7.442, 13.761], [8.594, 2.729, 11.531], [8.479, 5.467, 11.497], [8.358, 6.497, 7.922], [4.714, 10.385, 9.183], [5.183, 2.889, 14.951], [10.133, 2.596, 15.711], [4.256, 7.725, 7.469], [9.014, 6.712, 9.36], [10.02, 7.576, 11.673], [6.817, 6.023, 7.846], [7.81, 3.596, 14.814], [0.799, 9.775, 12.628], [9.232, 1.079, 13.696], [6.8, 9.47, 11.493], [9.848, 2.943, 7.645], [9.446, 10.3, 7.883], [5.894, 9.99, 10.194], [4.066, 5.213, 5.466], [6.488, 3.127, 14.042], [5.896, 3.523, 7.498], [5.955, 1.586, 5.573], [10.474, 4.151, 5.355], [6.244, 3.152, 5.952], [1.408, 8.662, 7.706], [2.59, 8.597, 5.465], [10.284, 9.016, 5.743], [8.441, 7.936, 7.242], [8.585, 4.073, 10.618], [0.805, 8.995, 9.892], [6.064, 0.06, 6.186], [7.864, 3.404, 5.766], [1.165, 8.214, 6.172], [2.559, 4.74, 5.018], [1.379, 4.453, 7.522], [8.001, 0.108, 11.569], [8.686, 7.15, 15.132], [1.242, 4.994, 5.97], [0.971, 6.608, 6.001], [2.618, 6.777, 9.182], [1.908, 0.45, 12.865], [0.488, 9.832, 8.53], [6.04, 9.272, 12.855], [7.23, 4.137, 9.645], [9.262, 3.897, 6.43], [3.867, 6.323, 8.259], [3.509, 9.263, 9.473], [5.434, 0.229, 7.686], [4.122, 8.143, 5.871], [2.224, 7.814, 11.479], [6.134, 4.733, 8.56], [9.126, 5.378, 7.072], [7.634, 10.082, 6.029], [3.843, 5.244, 7.065], [3.927, 0.715, 18.63], [5.528, 7.613, 22.165], [5.526, 10.336, 21.971], [0.089, 0.45, 18.28], [9.027, 7.613, 22.163], [7.279, 5.127, 23.926], [0.133, 5.379, 18.756], [7.518, 1.619, 20.287], [9.03, 10.336, 21.972], [0.277, 2.686, 23.976], [9.027, 3.834, 23.553], [9.064, 2.816, 20.01], [7.11, 0.402, 17.94], [3.776, 5.127, 23.926], [9.025, 2.362, 22.163], [3.563, 6.891, 16.802], [3.776, 7.935, 23.978], [7.277, 2.685, 23.982], [9.205, 8.31, 19.877], [5.724, 10.204, 19.16], [1.686, 4.126, 18.233], [9.029, 9.083, 23.555], [0.278, 7.935, 23.978], [0.278, 10.378, 23.929], [8.746, 4.432, 18.848], [1.988, 2.786, 19.723], [9.373, 2.025, 18.134], [0.561, 9.299, 19.385], [6.814, 4.76, 16.968], [5.208, 7.359, 15.42], [0.242, 6.862, 20.384], [0.276, 5.128, 23.926], [2.028, 3.833, 23.553], [8.574, 3.612, 16.803], [2.028, 6.155, 15.712], [3.399, 9.355, 19.421], [7.277, 10.376, 23.929], [1.928, 1.274, 18.193], [2.987, 8.722, 16.195], [9.029, 5.087, 21.969], [3.504, 1.525, 20.425], [2.028, 10.336, 21.971], [5.528, 5.087, 21.97], [5.528, 2.362, 22.166], [7.256, 7.718, 20.1], [5.528, 3.834, 23.553], [7.277, 6.498, 22.453], [0.355, 3.958, 20.27], [3.354, 0.002, 13.26], [9.447, 7.218, 18.253], [2.028, 2.361, 22.164], [10.146, 5.01, 16.777], [3.777, 2.686, 23.979], [3.777, 1.247, 22.454], [5.282, 3.319, 16.98], [7.278, 7.935, 23.98], [2.026, 5.087, 21.97], [2.028, 9.083, 23.554], [0.266, 1.464, 20.218], [3.784, 6.998, 20.438], [0.276, 6.497, 22.452], [5.528, 9.083, 23.555], [0.276, 1.247, 22.453], [2.027, 7.613, 22.162], [3.777, 10.377, 23.93], [8.748, 9.904, 18.672], [4.904, 0.982, 16.917], [2.058, 7.981, 19.919], [5.095, 7.442, 18.181], [7.276, 1.247, 22.455], [3.777, 6.498, 22.452], [5.264, 8.334, 19.922], [0.272, 4.16, 13.452], [1.893, 6.913, 18.26], [1.278, 1.361, 14.102], [5.733, 5.954, 14.153], [6.98, 9.607, 16.507], [6.761, 1.792, 13.149], [4.039, 2.859, 18.481], [4.273, 4.488, 11.727], [4.098, 4.895, 16.53], [1.774, 4.617, 12.188], [0.506, 7.958, 15.964], [7.073, 2.266, 17.242], [9.516, 5.635, 14.084], [4.91, 9.876, 14.917], [10.436, 0.07, 16.102], [1.318, 0.692, 8.734], [7.268, 7.143, 17.049], [1.79, 3.905, 15.85]]}, "structure_after_r2SCAN": {"cell_angstrom": [10.5, 10.5, 29.0], "elements": "O Si Si O O O Si O O O O Si O Si Si O Si Si O O O Si Si O O O O O O O O O Si O O O Si Si O O O Si O O O O Si O Si O Si O O O O Si O O Si Si O O Si Si O O Si O Si O O O Hf O O Hf O O Hf O O O Hf Hf Hf O O Hf O O Hf O O Hf O O O Hf O O O O O O Hf Hf O O O O O O O O O O O Hf Hf O O O O O O Hf Hf O O Hf O O Hf Hf Hf O O O O Hf O Hf Hf Hf O O O Hg O O O Hg O Hg Ac O Hg Ac O O Ac Ac", "tags": "110111100111101011111011101101111001010000000011000001100111110010010000122122112221122122111222111111122111211212221221112122122211222221111221111111111111111111", "positions_angstrom": [[1.779, 2.963, 9.455], [2.316, 8.266, 9.885], [0.545, 3.571, 8.619], [3.829, 1.258, 9.522], [10.047, 4.154, 9.811], [1.732, 1.141, 11.278], [8.046, 1.543, 12.463], [4.433, 6.752, 5.032], [5.133, 9.379, 5.528], [7.559, 8.1, 10.962], [4.854, 5.459, 9.278], [8.783, 7.068, 10.884], [6.138, 4.667, 12.656], [8.955, 9.348, 6.669], [10.174, 1.336, 14.806], [5.259, 4.156, 5.088], [0.932, 8.143, 12.376], [2.23, 1.443, 9.785], [0.985, 7.243, 13.682], [8.562, 2.791, 11.516], [8.494, 5.539, 11.428], [8.358, 6.497, 7.922], [4.698, 10.4, 9.162], [5.054, 3.447, 14.722], [9.99, 2.702, 15.621], [4.256, 7.725, 7.469], [9.082, 6.742, 9.323], [10.068, 7.647, 11.627], [6.817, 6.023, 7.846], [7.748, 3.788, 14.608], [0.84, 9.704, 12.812], [8.997, 1.118, 13.705], [6.776, 9.484, 11.44], [9.848, 2.943, 7.645], [9.446, 10.3, 7.883], [5.878, 9.97, 10.143], [4.066, 5.213, 5.466], [6.396, 3.468, 13.827], [5.896, 3.523, 7.498], [5.955, 1.586, 5.573], [10.474, 4.151, 5.355], [6.244, 3.152, 5.952], [1.408, 8.662, 7.706], [2.59, 8.597, 5.465], [10.284, 9.016, 5.743], [8.441, 7.936, 7.242], [8.585, 4.121, 10.596], [0.821, 9.054, 9.885], [6.064, 0.06, 6.186], [7.864, 3.404, 5.766], [1.165, 8.214, 6.172], [2.559, 4.74, 5.018], [1.379, 4.453, 7.522], [7.862, 0.217, 11.563], [8.652, 7.518, 14.898], [1.242, 4.994, 5.97], [0.971, 6.608, 6.001], [2.612, 6.792, 9.174], [1.813, 0.53, 12.816], [0.495, 9.849, 8.503], [5.976, 9.192, 12.762], [7.247, 4.148, 9.617], [9.262, 3.897, 6.43], [3.867, 6.323, 8.259], [3.5, 9.28, 9.423], [5.434, 0.229, 7.686], [4.122, 8.143, 5.871], [2.278, 7.883, 11.464], [6.134, 4.733, 8.56], [9.126, 5.378, 7.072], [7.634, 10.082, 6.029], [3.843, 5.244, 7.065], [3.768, 0.886, 18.308], [5.483, 7.769, 21.896], [5.481, 10.492, 21.703], [0.017, 0.651, 18.121], [8.982, 7.768, 21.895], [7.234, 5.282, 23.657], [0.041, 5.597, 18.494], [7.445, 1.809, 20.02], [8.985, 10.492, 21.703], [0.232, 2.842, 23.707], [8.982, 3.989, 23.284], [9.012, 3.065, 19.813], [7.195, 0.761, 17.987], [3.731, 5.283, 23.658], [8.98, 2.518, 21.895], [3.636, 7.222, 16.667], [3.731, 8.091, 23.71], [7.232, 2.841, 23.713], [9.186, 8.514, 19.711], [5.585, 10.521, 18.88], [1.502, 4.287, 17.951], [8.984, 9.238, 23.286], [0.233, 8.091, 23.709], [0.233, 10.533, 23.66], [8.667, 4.645, 18.582], [1.913, 3.063, 19.487], [9.146, 2.155, 17.967], [0.547, 9.49, 19.141], [6.675, 5.008, 16.702], [5.193, 7.577, 15.27], [0.221, 7.034, 20.123], [0.231, 5.283, 23.658], [1.983, 3.988, 23.284], [8.444, 3.83, 16.594], [2.39, 6.362, 15.283], [3.319, 9.56, 19.145], [7.232, 10.531, 23.66], [1.818, 1.557, 17.957], [2.968, 9.01, 16.141], [8.984, 5.242, 21.7], [3.458, 1.715, 20.104], [1.983, 10.491, 21.703], [5.483, 5.243, 21.701], [5.483, 2.518, 21.897], [7.216, 8.022, 19.842], [5.483, 3.989, 23.284], [7.232, 6.654, 22.184], [0.266, 4.201, 20.037], [3.297, 0.304, 13.224], [9.433, 7.458, 18.036], [1.983, 2.517, 21.895], [10.063, 5.275, 16.476], [3.732, 2.842, 23.71], [3.732, 1.402, 22.186], [5.163, 3.578, 16.779], [7.233, 8.09, 23.711], [1.981, 5.242, 21.701], [1.983, 9.238, 23.285], [0.185, 1.691, 19.985], [3.762, 7.232, 20.171], [0.231, 6.653, 22.183], [5.483, 9.239, 23.286], [0.231, 1.403, 22.184], [1.982, 7.769, 21.893], [3.732, 10.532, 23.661], [8.735, 10.107, 18.563], [4.443, 1.537, 16.556], [2.021, 8.146, 19.67], [5.115, 7.739, 17.994], [7.231, 1.403, 22.186], [3.732, 6.654, 22.183], [5.227, 8.644, 19.751], [0.047, 4.276, 13.373], [1.828, 7.112, 17.954], [1.066, 1.511, 13.925], [5.753, 6.336, 13.831], [6.886, 10.018, 16.478], [6.583, 2.024, 13.052], [3.917, 3.234, 18.485], [4.104, 4.528, 11.75], [3.776, 5.073, 16.715], [1.586, 4.543, 12.115], [0.486, 8.098, 15.878], [6.883, 2.52, 17.07], [9.316, 5.844, 13.932], [4.963, 10.172, 14.797], [10.362, 0.178, 15.984], [1.347, 0.702, 8.609], [7.265, 7.497, 16.86], [1.618, 4.05, 15.563]]}, "run_times": ["melt and quench of 2 cells with the learned potential PET-MAD, 64 runs (162 atoms): 2,187 to 12,971 s each on 4 vCPUs (AMD EPYC, Intel Xeon).", "r²SCAN relaxation, 117 runs (162 atoms): 395 to 4,771 s each on 16 vCPUs (AMD EPYC, Intel Xeon).", "HSE06 single point (162 atoms): 1,364 s on 16 vCPUs (AMD EPYC)."]}